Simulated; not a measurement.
{"formula": "Mg", "space_group": "P6_3/mmc", "property": "relaxed structure and ground state", "method": {"name": "rVV10", "program": "VASP 6.6.1", "in_general": "The crystal is relaxed with density functional theory in VASP, a plane-wave PAW code, using rVV10, a nonlocal van der Waals functional, with spin. DFT starts from a learned potential's guess (PET-MAD or PET-OMat) where that lies near the starting structure, and from the starting structure too where the guess goes far. A few collinear magnetic orders are tried wherever a moment survives, and the relaxation keeps the starting symmetry unless such an order lowers it. All this is at 0 K, for perfectly ordered crystals, without zero-point energy, spin–orbit coupling or a Hubbard U. VASP gives the energies, forces and stresses, and our own optimiser moves the atoms and the cell, with the stress corrected for the finite cutoff."}, "values": {"volume_Å3_per_atom": 22.53, "density_g_per_cm3": 1.79, "formation_energy_eV_per_atom": 0.0, "band_gap_eV": 0.0, "magnetic_order": "none"}, "structure": {"cell": {"a": 3.166, "c": 5.192}, "sites": [["Mg", "2c", "1/3", "2/3", 0.25]], "relaxed_in": "rVV10", "starting_structure": "a measured one from the Crystallography Open Database", "before_relaxation": {"space_group": "P6_3/mmc", "cell": {"a": 3.209, "c": 5.21}, "sites": [["Mg", "2c", "1/3", "2/3", 0.25]]}}, "measured": ["Measured at 298 K: a = 3.209 Å and c = 5.210 Å (Straumanis, Journal of Applied Physics, 1949; COD 9012001). The relaxed volume is 3.0% smaller."], "notes_on_the_results": {"notes": ["Relaxed Mg: space group P6_3/mmc, 2 atoms in the primitive cell, 22.53 Å³ per atom, 1.79 g/cm³", "Neighbours: Mg has 12 Mg at 3.17 Å [anticuboctahedron].", "Formation energy: 0.000 eV per atom, from hcp Mg (space group P6_3/mmc).", "Magnetism: no moments survive from a start with parallel spins.", "Band gap (rVV10): none, so it is a metal. The density of states at the Fermi level, averaged over about 0.1 eV, is 0.39 per eV per atom."]}, "run_times": {"this_calculation": ["VASP, rVV10 single point (2 atoms, 144 k-points, spin-polarised, light settings): 11 s on 16 vCPUs (Intel Xeon).", "The learned potential PET-OMat, finite-difference Hessian to precondition DFT's relaxation, 2 runs (2 atoms): 9 to 17 s each on 4 vCPUs (AMD EPYC).", "VASP, rVV10 relaxation, 2 runs (2 atoms, 4 steps): 40 s (1,176 k-points) and 54 s (3,179 k-points) on 16 vCPUs.", "VASP, rVV10 single point with band energies (2 atoms, 1,176 k-points, bands at 218 k-points): 26 s on 16 vCPUs (Intel Xeon).", "Together these used 37 vCPU-minutes."]}}